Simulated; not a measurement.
{"material": "amorphous Si₀.₆Mg₀.₄O₁.₆ on GaN", "family": "amorphous insulators on GaN and silicon carbide", "design": {"channel": "GaN", "host": "Si", "guest": "Mg", "share": 0.4, "nitrogen": 0}, "what": "one periodic stack of amorphous Si₀.₆Mg₀.₄O₁.₆ and GaN(0001), with two interfaces", "formula": "Ga120Mg20H18N120O89Si30", "method": "Quenched from the melt with the learned potential PET-MAD, and partly relaxed in r²SCAN with the channel's inner planes held. The barriers use this stack's line-up, HSE06 edges for the channel, and dielectric-dependent PBE0 edges for the vibrating glass. The channel is two mirrored halves, whose backs are capped with hydrogen and face each other across a gap.", "check_against_measurements": {"summary": "Barriers for holes were compared with 18 photoemission values from three groups, mostly of simple oxides on GaN. A change of insulator within one group's values was 0.63 eV off, against 1.03 eV for predicting no change, but among the metal oxides alone it was hardly better than predicting no change. Barriers for electrons failed the same check (1.6 eV off, no better than no change), and oxynitrides, the interface's own dipole and the other properties are unchecked.", "properties": {"barrier for holes": {"bar": "missed, with an error in a change of 0.63 eV, where 0.5 was allowed and predicting no change gives 1.03", "least_change_taken_as_resolved": "0.65 eV"}}, "failed": {"barrier for electrons": "an error in a change of 1.63 eV, against a bar of 0.50 and 1.60 for predicting no change"}}, "known_limit": "Against 12 measured cases on GaN and SiC, ten of this method's conduction edges were within about 0.8 eV, as often high as low. MgO's was about 3 eV too low, and that of an oxide of Al and Ti 1.5 eV too high. So a change in the barrier for electrons between insulators was no better than predicting none.", "caveats": ["By our own rule, a cell is partly crystallised if its cations' strongest Bragg peak is over half a perfect crystal's. Glassy ones have 0.15 to 0.4 of it, and some lie between.", "The hybrid's gaps of these glasses can miss those of real films by about 2 eV either way. Silica's is 9.9 eV against a measured 8.9 (Afanas'ev and Stesmans, 2000), and MgO's barriers on GaN are 2.3 eV for holes and 0.1 for electrons, against a measured 1.2 and 2.8 (Supardan and colleagues, 2019)."], "against_photoemission": "This very pair wasn't compared. In the check's SiO₂ on GaN, the barrier for holes is within 0.1 eV of the median of 2 series of measurements (whose values span 1.2 eV). This design may miss by another amount.", "quench_ps": 13.8, "partly_crystallised": false, "strongest_bragg_peak_of_the_cations": 0.137, "barriers_ev": {"electrons": 3.198, "holes": 1.652}, "r2scan_gap_at_one_k_point_ev": 1.71, "largest_force_left_ev_angstrom": 0.072, "structure_from_learned_potential": {"lattice_angstrom": [[9.567, 5.524, 0.0], [-9.567, 5.524, 0.0], [0.0, 0.0, 48.361]], "sites_fractional": [["Ga", 0.9998, 0.4951, 0.5835], ["Ga", 0.1644, 0.833, 0.5818], ["Ga", 0.9946, 0.0053, 0.5779], ["Ga", 0.1606, 0.3286, 0.5792], ["Ga", 0.3288, 0.6639, 0.5795], ["Ga", 0.3291, 0.1614, 0.5794], ["Ga", 0.4913, 0.4948, 0.5778], ["Ga", 0.6605, 0.832, 0.5771], ["Ga", 0.4933, 0.9971, 0.5792], ["Ga", 0.6598, 0.329, 0.5818], ["Ga", 0.8237, 0.6605, 0.5775], ["Ga", 0.827, 0.166, 0.5828], ["N", 0.1618, 0.666, 0.5683], ["N", 0.3255, 0.9937, 0.5659], ["N", 0.1669, 0.1671, 0.5657], ["N", 0.3261, 0.4977, 0.5655], ["N", 0.493, 0.829, 0.5659], ["N", 0.4966, 0.3299, 0.567], ["N", 0.6612, 0.6629, 0.566], ["N", 0.824, 0.9999, 0.5659], ["N", 0.661, 0.1666, 0.5671], ["N", 0.8306, 0.4966, 0.5691], ["N", 0.9932, 0.8312, 0.5691], ["N", 0.9947, 0.3299, 0.5674], ["Ga", 0.1658, 0.6665, 0.5273], ["Ga", 0.3325, 0.999, 0.5262], ["Ga", 0.1679, 0.1679, 0.5259], ["Ga", 0.3318, 0.4998, 0.5258], ["Ga", 0.4984, 0.8328, 0.5259], ["Ga", 0.5, 0.3321, 0.5265], ["Ga", 0.6657, 0.6662, 0.5255], ["Ga", 0.832, 0.0014, 0.5261], ["Ga", 0.6666, 0.1668, 0.527], ["Ga", 0.8333, 0.498, 0.5271], ["Ga", 0.0003, 0.8337, 0.5267], ["Ga", 0.9989, 0.3326, 0.5271], ["N", 0.0, 0.5, 0.5132], ["N", 0.1667, 0.8333, 0.5132], ["N", 0.0, 0.0, 0.5132], ["N", 0.1667, 0.3333, 0.5132], ["N", 0.3333, 0.6667, 0.5132], ["N", 0.3333, 0.1667, 0.5132], ["N", 0.5, 0.5, 0.5132], ["N", 0.6667, 0.8333, 0.5132], ["N", 0.5, 0.0, 0.5132], ["N", 0.6667, 0.3333, 0.5132], ["N", 0.8333, 0.6667, 0.5132], ["N", 0.8333, 0.1667, 0.5132], ["Ga", 0.0, 0.5, 0.4728], ["Ga", 0.1667, 0.8333, 0.4728], ["Ga", 0.0, 0.0, 0.4728], ["Ga", 0.1667, 0.3333, 0.4728], ["Ga", 0.3333, 0.6667, 0.4728], ["Ga", 0.3333, 0.1667, 0.4728], ["Ga", 0.5, 0.5, 0.4728], ["Ga", 0.6667, 0.8333, 0.4728], ["Ga", 0.5, 0.0, 0.4728], ["Ga", 0.6667, 0.3333, 0.4728], ["Ga", 0.8333, 0.6667, 0.4728], ["Ga", 0.8333, 0.1667, 0.4728], ["N", 0.1667, 0.6667, 0.4595], ["N", 0.3333, 1.0, 0.4595], ["N", 0.1667, 0.1667, 0.4595], ["N", 0.3333, 0.5, 0.4595], ["N", 0.5, 0.8333, 0.4595], ["N", 0.5, 0.3333, 0.4595], ["N", 0.6667, 0.6667, 0.4595], ["N", 0.8333, 1.0, 0.4595], ["N", 0.6667, 0.1667, 0.4595], ["N", 0.8333, 0.5, 0.4595], ["N", 0.0, 0.8333, 0.4595], ["N", 1.0, 0.3333, 0.4595], ["Ga", 0.1667, 0.6667, 0.4191], ["Ga", 0.3333, 1.0, 0.4191], ["Ga", 0.1667, 0.1667, 0.4191], ["Ga", 0.3333, 0.5, 0.4191], ["Ga", 0.5, 0.8333, 0.4191], ["Ga", 0.5, 0.3333, 0.4191], ["Ga", 0.6667, 0.6667, 0.4191], ["Ga", 0.8333, 1.0, 0.4191], ["Ga", 0.6667, 0.1667, 0.4191], ["Ga", 0.8333, 0.5, 0.4191], ["Ga", 0.0, 0.8333, 0.4191], ["Ga", 1.0, 0.3333, 0.4191], ["N", 0.0, 0.5, 0.4058], ["N", 0.1667, 0.8333, 0.4058], ["N", 0.0, 0.0, 0.4058], ["N", 0.1667, 0.3333, 0.4058], ["N", 0.3333, 0.6667, 0.4058], ["N", 0.3333, 0.1667, 0.4058], ["N", 0.5, 0.5, 0.4058], ["N", 0.6667, 0.8333, 0.4058], ["N", 0.5, 0.0, 0.4058], ["N", 0.6667, 0.3333, 0.4058], ["N", 0.8333, 0.6667, 0.4058], ["N", 0.8333, 0.1667, 0.4058], ["Ga", 0.0, 0.5, 0.3654], ["Ga", 0.1667, 0.8333, 0.3654], ["Ga", 0.0, 0.0, 0.3654], ["Ga", 0.1667, 0.3333, 0.3654], ["Ga", 0.3333, 0.6667, 0.3654], ["Ga", 0.3333, 0.1667, 0.3654], ["Ga", 0.5, 0.5, 0.3654], ["Ga", 0.6667, 0.8333, 0.3654], ["Ga", 0.5, 0.0, 0.3654], ["Ga", 0.6667, 0.3333, 0.3654], ["Ga", 0.8333, 0.6667, 0.3654], ["Ga", 0.8333, 0.1667, 0.3654], ["N", 0.1667, 0.6667, 0.3521], ["N", 0.3333, 1.0, 0.3521], ["N", 0.1667, 0.1667, 0.3521], ["N", 0.3333, 0.5, 0.3521], ["N", 0.5, 0.8333, 0.3521], ["N", 0.5, 0.3333, 0.3521], ["N", 0.6667, 0.6667, 0.3521], ["N", 0.8333, 1.0, 0.3521], ["N", 0.6667, 0.1667, 0.3521], ["N", 0.8333, 0.5, 0.3521], ["N", 0.0, 0.8333, 0.3521], ["N", 1.0, 0.3333, 0.3521], ["H", 0.3333, 1.0, 0.331], ["H", 0.1667, 0.1667, 0.331], ["H", 0.3333, 0.5, 0.331], ["H", 0.5, 0.8333, 0.331], ["H", 0.6667, 0.6667, 0.331], ["H", 0.6667, 0.1667, 0.331], ["H", 0.8333, 0.5, 0.331], ["H", 0.0, 0.8333, 0.331], ["H", 1.0, 0.3333, 0.331], ["Ga", 0.0049, 0.5026, 0.0011], ["Ga", 0.1681, 0.8357, 0.0018], ["Ga", 0.0074, 0.0053, 0.0006], ["Ga", 0.1678, 0.3343, 0.9999], ["Ga", 0.3364, 0.6726, 0.9998], ["Ga", 0.3389, 0.1738, 0.0009], ["Ga", 0.5081, 0.5035, 0.9994], ["Ga", 0.6678, 0.8343, 0.9989], ["Ga", 0.5092, 0.0048, 0.9977], ["Ga", 0.6688, 0.3327, 0.0001], ["Ga", 0.8377, 0.6729, 0.9992], ["Ga", 0.8367, 0.1714, 0.0026], ["N", 0.1691, 0.6696, 0.0148], ["N", 0.3391, 0.0041, 0.0115], ["N", 0.1711, 0.1712, 0.0144], ["N", 0.338, 0.5028, 0.0111], ["N", 0.504, 0.8373, 0.0126], ["N", 0.5059, 0.3381, 0.0136], ["N", 0.671, 0.6699, 0.0136], ["N", 0.8367, 0.0014, 0.0121], ["N", 0.6687, 0.169, 0.0148], ["N", 0.836, 0.5038, 0.0116], ["N", 0.0014, 0.8365, 0.0137], ["N", 0.0058, 0.3378, 0.0143], ["Ga", 0.1672, 0.6668, 0.0543], ["Ga", 0.3351, 0.0008, 0.053], ["Ga", 0.1672, 0.1674, 0.0541], ["Ga", 0.3342, 0.5005, 0.0529], ["Ga", 0.5008, 0.8344, 0.0531], ["Ga", 0.5011, 0.3343, 0.0538], ["Ga", 0.6673, 0.6672, 0.0536], ["Ga", 0.8334, 0.9994, 0.0533], ["Ga", 0.666, 0.1666, 0.0542], ["Ga", 0.8335, 0.5006, 0.0531], ["Ga", 0.9997, 0.8334, 0.0539], ["Ga", 0.0013, 0.3342, 0.0542], ["N", 0.0, 0.5, 0.0669], ["N", 0.1667, 0.8333, 0.0669], ["N", 0.0, 0.0, 0.0669], ["N", 0.1667, 0.3333, 0.0669], ["N", 0.3333, 0.6667, 0.0669], ["N", 0.3333, 0.1667, 0.0669], ["N", 0.5, 0.5, 0.0669], ["N", 0.6667, 0.8333, 0.0669], ["N", 0.5, 0.0, 0.0669], ["N", 0.6667, 0.3333, 0.0669], ["N", 0.8333, 0.6667, 0.0669], ["N", 0.8333, 0.1667, 0.0669], ["Ga", 0.0, 0.5, 0.1074], ["Ga", 0.1667, 0.8333, 0.1074], ["Ga", 0.0, 0.0, 0.1074], ["Ga", 0.1667, 0.3333, 0.1074], ["Ga", 0.3333, 0.6667, 0.1074], ["Ga", 0.3333, 0.1667, 0.1074], ["Ga", 0.5, 0.5, 0.1074], ["Ga", 0.6667, 0.8333, 0.1074], ["Ga", 0.5, 0.0, 0.1074], ["Ga", 0.6667, 0.3333, 0.1074], ["Ga", 0.8333, 0.6667, 0.1074], ["Ga", 0.8333, 0.1667, 0.1074], ["N", 0.1667, 0.6667, 0.1206], ["N", 0.3333, 1.0, 0.1206], ["N", 0.1667, 0.1667, 0.1206], ["N", 0.3333, 0.5, 0.1206], ["N", 0.5, 0.8333, 0.1206], ["N", 0.5, 0.3333, 0.1206], ["N", 0.6667, 0.6667, 0.1206], ["N", 0.8333, 1.0, 0.1206], ["N", 0.6667, 0.1667, 0.1206], ["N", 0.8333, 0.5, 0.1206], ["N", 0.0, 0.8333, 0.1206], ["N", 1.0, 0.3333, 0.1206], ["Ga", 0.1667, 0.6667, 0.1611], ["Ga", 0.3333, 1.0, 0.1611], ["Ga", 0.1667, 0.1667, 0.1611], ["Ga", 0.3333, 0.5, 0.1611], ["Ga", 0.5, 0.8333, 0.1611], ["Ga", 0.5, 0.3333, 0.1611], ["Ga", 0.6667, 0.6667, 0.1611], ["Ga", 0.8333, 1.0, 0.1611], ["Ga", 0.6667, 0.1667, 0.1611], ["Ga", 0.8333, 0.5, 0.1611], ["Ga", 0.0, 0.8333, 0.1611], ["Ga", 1.0, 0.3333, 0.1611], ["N", 0.0, 0.5, 0.1743], ["N", 0.1667, 0.8333, 0.1743], ["N", 0.0, 0.0, 0.1743], ["N", 0.1667, 0.3333, 0.1743], ["N", 0.3333, 0.6667, 0.1743], ["N", 0.3333, 0.1667, 0.1743], ["N", 0.5, 0.5, 0.1743], ["N", 0.6667, 0.8333, 0.1743], ["N", 0.5, 0.0, 0.1743], ["N", 0.6667, 0.3333, 0.1743], ["N", 0.8333, 0.6667, 0.1743], ["N", 0.8333, 0.1667, 0.1743], ["Ga", 0.0, 0.5, 0.2148], ["Ga", 0.1667, 0.8333, 0.2148], ["Ga", 0.0, 0.0, 0.2148], ["Ga", 0.1667, 0.3333, 0.2148], ["Ga", 0.3333, 0.6667, 0.2148], ["Ga", 0.3333, 0.1667, 0.2148], ["Ga", 0.5, 0.5, 0.2148], ["Ga", 0.6667, 0.8333, 0.2148], ["Ga", 0.5, 0.0, 0.2148], ["Ga", 0.6667, 0.3333, 0.2148], ["Ga", 0.8333, 0.6667, 0.2148], ["Ga", 0.8333, 0.1667, 0.2148], ["N", 0.1667, 0.6667, 0.2281], ["N", 0.3333, 1.0, 0.2281], ["N", 0.1667, 0.1667, 0.2281], ["N", 0.3333, 0.5, 0.2281], ["N", 0.5, 0.8333, 0.2281], ["N", 0.5, 0.3333, 0.2281], ["N", 0.6667, 0.6667, 0.2281], ["N", 0.8333, 1.0, 0.2281], ["N", 0.6667, 0.1667, 0.2281], ["N", 0.8333, 0.5, 0.2281], ["N", 0.0, 0.8333, 0.2281], ["N", 1.0, 0.3333, 0.2281], ["H", 0.3333, 1.0, 0.2491], ["H", 0.1667, 0.1667, 0.2491], ["H", 0.3333, 0.5, 0.2491], ["H", 0.5, 0.8333, 0.2491], ["H", 0.6667, 0.6667, 0.2491], ["H", 0.6667, 0.1667, 0.2491], ["H", 0.8333, 0.5, 0.2491], ["H", 0.0, 0.8333, 0.2491], ["H", 1.0, 0.3333, 0.2491], ["O", 0.4724, 0.7227, 0.7452], ["Si", 0.6902, 0.1803, 0.9499], ["O", 0.1976, 0.8983, 0.7115], ["O", 0.2749, 0.6423, 0.8801], ["O", 0.5898, 0.4268, 0.818], ["Si", 0.1823, 0.178, 0.9503], ["Si", 0.8608, 0.9044, 0.7148], ["O", 0.3457, 0.6491, 0.6191], ["Si", 0.8368, 0.07, 0.8065], ["O", 0.2348, 0.5707, 0.7174], ["O", 0.5622, 0.519, 0.9614], ["Si", 0.5581, 0.8063, 0.8133], ["Si", 0.8484, 0.6903, 0.7533], ["Mg", 0.9974, 0.323, 0.6388], ["O", 0.9593, 0.14, 0.6609], ["O", 0.3105, 0.6937, 0.9632], ["O", 0.7525, 0.3217, 0.7994], ["Si", 0.3018, 0.0462, 0.6958], ["Si", 0.4386, 0.283, 0.8186], ["Mg", 0.6383, 0.1419, 0.6369], ["O", 0.0223, 0.6105, 0.8735], ["Si", 0.7113, 0.7427, 0.6361], ["Si", 0.3286, 0.4955, 0.6274], ["O", 0.6608, 0.259, 0.7456], ["O", 0.1394, 0.8737, 0.8616], ["O", 0.2113, 0.7148, 0.8342], ["O", 0.1321, 0.7966, 0.9642], ["O", 0.4706, 0.5495, 0.7069], ["O", 0.0195, 0.5042, 0.6207], ["O", 0.9461, 0.8472, 0.6971], ["O", 0.6064, 0.6861, 0.6622], ["Si", 0.1009, 0.4138, 0.7159], ["O", 0.4546, 0.7695, 0.6929], ["O", 0.2275, 0.1405, 0.6992], ["O", 0.3357, 0.3398, 0.8288], ["O", 0.4633, 0.7202, 0.842], ["O", 0.7899, 0.0896, 0.7761], ["O", 0.4588, 0.403, 0.9035], ["O", 0.346, 0.9935, 0.7619], ["Si", 0.9791, 0.0308, 0.6429], ["Si", 0.344, 0.7544, 0.8545], ["Si", 0.5924, 0.9232, 0.6942], ["Si", 0.2827, 0.0785, 0.7758], ["O", 0.324, 0.0066, 0.6641], ["O", 0.1888, 0.0293, 0.8032], ["O", 0.8572, 0.8665, 0.6458], ["O", 0.699, 0.5535, 0.7603], ["Mg", 0.5981, 0.6666, 0.7624], ["O", 0.1122, 0.0165, 0.6513], ["O", 0.4138, 0.9169, 0.8622], ["Mg", 0.15, 0.1609, 0.8267], ["Si", 0.0782, 0.7205, 0.8474], ["O", 0.6552, 0.589, 0.8654], ["O", 0.7788, 0.786, 0.7382], ["Si", 0.1221, 0.5857, 0.8945], ["O", 0.6389, 0.3311, 0.6214], ["O", 0.1522, 0.6921, 0.9203], ["O", 0.8221, 0.4959, 0.6595], ["O", 0.6552, 0.7976, 0.9616], ["Si", 0.6779, 0.6753, 0.9496], ["O", 0.9915, 0.0764, 0.6113], ["O", 0.9118, 0.8844, 0.8521], ["O", 0.4585, 0.485, 0.615], ["Mg", 0.0211, 0.6443, 0.6438], ["O", 0.038, 0.5167, 0.9628], ["O", 0.9698, 0.3796, 0.7355], ["Mg", 0.4553, 0.9041, 0.7602], ["Mg", 0.8271, 0.2707, 0.7656], ["O", 0.8366, 0.2095, 0.9659], ["O", 0.0481, 0.6701, 0.683], ["O", 0.6686, 0.6688, 0.9152], ["O", 0.4723, 0.8564, 0.7961], ["Mg", 0.3201, 0.2131, 0.8885], ["O", 0.8736, 0.2084, 0.8259], ["O", 0.6412, 0.8046, 0.6153], ["Mg", 0.8157, 0.369, 0.893], ["O", 0.7457, 0.9351, 0.6998], ["O", 0.1916, 0.166, 0.9186], ["O", 0.2026, 0.1288, 0.7531], ["O", 0.6282, 0.1326, 0.8449], ["O", 0.5758, 0.0062, 0.7213], ["O", 0.7492, 0.2169, 0.9194], ["O", 0.0272, 0.4274, 0.9049], ["Mg", 0.4997, 0.5439, 0.8332], ["O", 0.5727, 0.6749, 0.8014], ["O", 0.8048, 0.3865, 0.8526], ["Si", 0.0495, 0.9473, 0.8717], ["Mg", 0.7874, 0.7847, 0.8818], ["Si", 0.4941, 0.531, 0.6743], ["Mg", 0.9824, 0.8799, 0.8109], ["Si", 0.6173, 0.5158, 0.8964], ["O", 0.9744, 0.8808, 0.902], ["O", 0.9385, 0.6608, 0.7293], ["O", 0.6495, 0.2995, 0.9619], ["O", 0.7381, 0.6154, 0.6237], ["O", 0.8348, 0.707, 0.9601], ["O", 0.1778, 0.3681, 0.6176], ["O", 0.7119, 0.9293, 0.822], ["Si", 0.4785, 0.0867, 0.8596], ["Si", 0.2327, 0.9979, 0.6367], ["O", 0.9748, 0.0675, 0.7222], ["O", 0.3425, 0.4855, 0.6608], ["O", 0.561, 0.0333, 0.961], ["O", 0.4141, 0.1504, 0.8364], ["O", 0.1557, 0.8395, 0.6216], ["Si", 0.6101, 0.1732, 0.7175], ["Mg", 0.8907, 0.4552, 0.6944], ["O", 0.976, 0.0604, 0.8072], ["O", 0.9435, 0.7878, 0.7764], ["O", 0.4589, 0.1501, 0.8877], ["O", 0.4222, 0.2388, 0.7854], ["Mg", 0.6297, 0.3646, 0.7763], ["Mg", 0.9926, 0.3361, 0.9409], ["Si", 0.4027, 0.6476, 0.7167], ["O", 0.8172, 0.2034, 0.619], ["O", 0.3193, 0.1245, 0.6161], ["Mg", 0.5212, 0.3399, 0.9392], ["O", 0.0624, 0.0229, 0.9634], ["O", 0.3383, 0.2214, 0.9638], ["O", 0.4596, 0.1456, 0.7068], ["Mg", 0.881, 0.1718, 0.6935], ["O", 0.1498, 0.1111, 0.8655], ["O", 0.0249, 0.3812, 0.6851], ["Mg", 0.0152, 0.8535, 0.94], ["Si", 0.0392, 0.7718, 0.705], ["Si", 0.7632, 0.2637, 0.8302], ["O", 0.5624, 0.4368, 0.6651], ["Si", 0.6858, 0.4619, 0.6425], ["Mg", 0.4939, 0.8352, 0.6357], ["O", 0.136, 0.2926, 0.9615], ["Mg", 0.7706, 0.5285, 0.8371], ["Si", 0.164, 0.6742, 0.9528], ["O", 0.7135, 0.4584, 0.908], ["O", 0.7375, 0.2406, 0.6949], ["Si", 0.1488, 0.1624, 0.7254], ["O", 0.17, 0.3171, 0.7229], ["O", 0.9505, 0.6855, 0.8274], ["O", 0.6029, 0.9869, 0.6643], ["O", 0.4931, 0.9852, 0.6161]]}, "structure_after_r2scan": {"lattice_angstrom": [[9.567, 5.524, 0.0], [-9.567, 5.524, 0.0], [0.0, 0.0, 48.361]], "sites_fractional": [["Ga", 1.0, 0.4946, 0.5835], ["Ga", 0.1649, 0.833, 0.5821], ["Ga", 0.9949, 0.0048, 0.578], ["Ga", 0.1605, 0.3281, 0.5795], ["Ga", 0.3291, 0.6635, 0.5798], ["Ga", 0.3292, 0.1607, 0.5798], ["Ga", 0.4912, 0.4941, 0.578], ["Ga", 0.6608, 0.831, 0.5777], ["Ga", 0.4942, 0.9968, 0.5795], ["Ga", 0.66, 0.3284, 0.582], ["Ga", 0.824, 0.6595, 0.5779], ["Ga", 0.8272, 0.1658, 0.583], ["N", 0.1624, 0.6661, 0.5684], ["N", 0.3262, 0.9935, 0.5661], ["N", 0.1673, 0.167, 0.5658], ["N", 0.326, 0.4974, 0.5655], ["N", 0.4938, 0.8285, 0.5661], ["N", 0.4965, 0.3292, 0.5671], ["N", 0.6615, 0.6621, 0.5661], ["N", 0.8242, 0.9991, 0.5661], ["N", 0.6613, 0.1664, 0.5672], ["N", 0.8305, 0.4958, 0.569], ["N", 0.9935, 0.8307, 0.569], ["N", 0.9951, 0.3295, 0.5674], ["Ga", 0.166, 0.6666, 0.5275], ["Ga", 0.3325, 0.999, 0.5265], ["Ga", 0.1681, 0.1681, 0.5261], ["Ga", 0.3317, 0.4998, 0.526], ["Ga", 0.4985, 0.8328, 0.5262], ["Ga", 0.4999, 0.332, 0.5267], ["Ga", 0.6658, 0.6663, 0.5257], ["Ga", 0.8318, 0.0013, 0.5263], ["Ga", 0.6665, 0.1668, 0.5272], ["Ga", 0.8332, 0.498, 0.5273], ["Ga", 0.0003, 0.8336, 0.5269], ["Ga", 0.999, 0.3326, 0.5273], ["N", 0.0, 0.5, 0.5132], ["N", 0.1667, 0.8333, 0.5132], ["N", 0.0, 0.0, 0.5132], ["N", 0.1667, 0.3333, 0.5132], ["N", 0.3333, 0.6667, 0.5132], ["N", 0.3333, 0.1667, 0.5132], ["N", 0.5, 0.5, 0.5132], ["N", 0.6667, 0.8333, 0.5132], ["N", 0.5, 0.0, 0.5132], ["N", 0.6667, 0.3333, 0.5132], ["N", 0.8333, 0.6667, 0.5132], ["N", 0.8333, 0.1667, 0.5132], ["Ga", 0.0, 0.5, 0.4728], ["Ga", 0.1667, 0.8333, 0.4728], ["Ga", 0.0, 0.0, 0.4728], ["Ga", 0.1667, 0.3333, 0.4728], ["Ga", 0.3333, 0.6667, 0.4728], ["Ga", 0.3333, 0.1667, 0.4728], ["Ga", 0.5, 0.5, 0.4728], ["Ga", 0.6667, 0.8333, 0.4728], ["Ga", 0.5, 0.0, 0.4728], ["Ga", 0.6667, 0.3333, 0.4728], ["Ga", 0.8333, 0.6667, 0.4728], ["Ga", 0.8333, 0.1667, 0.4728], ["N", 0.1667, 0.6667, 0.4595], ["N", 0.3333, 1.0, 0.4595], ["N", 0.1667, 0.1667, 0.4595], ["N", 0.3333, 0.5, 0.4595], ["N", 0.5, 0.8333, 0.4595], ["N", 0.5, 0.3333, 0.4595], ["N", 0.6667, 0.6667, 0.4595], ["N", 0.8333, 1.0, 0.4595], ["N", 0.6667, 0.1667, 0.4595], ["N", 0.8333, 0.5, 0.4595], ["N", 0.0, 0.8333, 0.4595], ["N", 1.0, 0.3333, 0.4595], ["Ga", 0.1667, 0.6667, 0.4191], ["Ga", 0.3333, 1.0, 0.4191], ["Ga", 0.1667, 0.1667, 0.4191], ["Ga", 0.3333, 0.5, 0.4191], ["Ga", 0.5, 0.8333, 0.4191], ["Ga", 0.5, 0.3333, 0.4191], ["Ga", 0.6667, 0.6667, 0.4191], ["Ga", 0.8333, 1.0, 0.4191], ["Ga", 0.6667, 0.1667, 0.4191], ["Ga", 0.8333, 0.5, 0.4191], ["Ga", 0.0, 0.8333, 0.4191], ["Ga", 1.0, 0.3333, 0.4191], ["N", 0.0, 0.5, 0.4058], ["N", 0.1667, 0.8333, 0.4058], ["N", 0.0, 0.0, 0.4058], ["N", 0.1667, 0.3333, 0.4058], ["N", 0.3333, 0.6667, 0.4058], ["N", 0.3333, 0.1667, 0.4058], ["N", 0.5, 0.5, 0.4058], ["N", 0.6667, 0.8333, 0.4058], ["N", 0.5, 0.0, 0.4058], ["N", 0.6667, 0.3333, 0.4058], ["N", 0.8333, 0.6667, 0.4058], ["N", 0.8333, 0.1667, 0.4058], ["Ga", 0.0, 0.5, 0.3654], ["Ga", 0.1667, 0.8333, 0.3654], ["Ga", 0.0, 0.0, 0.3654], ["Ga", 0.1667, 0.3333, 0.3654], ["Ga", 0.3333, 0.6667, 0.3654], ["Ga", 0.3333, 0.1667, 0.3654], ["Ga", 0.5, 0.5, 0.3654], ["Ga", 0.6667, 0.8333, 0.3654], ["Ga", 0.5, 0.0, 0.3654], ["Ga", 0.6667, 0.3333, 0.3654], ["Ga", 0.8333, 0.6667, 0.3654], ["Ga", 0.8333, 0.1667, 0.3654], ["N", 0.1667, 0.6667, 0.3521], ["N", 0.3333, 1.0, 0.3521], ["N", 0.1667, 0.1667, 0.3521], ["N", 0.3333, 0.5, 0.3521], ["N", 0.5, 0.8333, 0.3521], ["N", 0.5, 0.3333, 0.3521], ["N", 0.6667, 0.6667, 0.3521], ["N", 0.8333, 1.0, 0.3521], ["N", 0.6667, 0.1667, 0.3521], ["N", 0.8333, 0.5, 0.3521], ["N", 0.0, 0.8333, 0.3521], ["N", 1.0, 0.3333, 0.3521], ["H", 0.3333, 1.0, 0.331], ["H", 0.1667, 0.1667, 0.331], ["H", 0.3333, 0.5, 0.331], ["H", 0.5, 0.8333, 0.331], ["H", 0.6667, 0.6667, 0.331], ["H", 0.6667, 0.1667, 0.331], ["H", 0.8333, 0.5, 0.331], ["H", 0.0, 0.8333, 0.331], ["H", 1.0, 0.3333, 0.331], ["Ga", 0.0058, 0.5024, 0.0009], ["Ga", 0.1683, 0.835, 0.0015], ["Ga", 0.0085, 0.0052, 0.0005], ["Ga", 0.1684, 0.3339, 1.0], ["Ga", 0.3372, 0.6728, 0.9998], ["Ga", 0.3394, 0.1736, 0.0008], ["Ga", 0.5089, 0.5034, 0.9993], ["Ga", 0.6681, 0.8338, 0.9989], ["Ga", 0.5101, 0.0045, 0.9977], ["Ga", 0.669, 0.3323, 0.9999], ["Ga", 0.8381, 0.6731, 0.9992], ["Ga", 0.8371, 0.1713, 0.0025], ["N", 0.1697, 0.6695, 0.0148], ["N", 0.3396, 0.0038, 0.0114], ["N", 0.1719, 0.1711, 0.0145], ["N", 0.3388, 0.5029, 0.0111], ["N", 0.5048, 0.8374, 0.0127], ["N", 0.5065, 0.338, 0.0135], ["N", 0.6716, 0.6696, 0.0137], ["N", 0.8376, 0.0013, 0.012], ["N", 0.6694, 0.1692, 0.0148], ["N", 0.8367, 0.5036, 0.0115], ["N", 0.0025, 0.8366, 0.0137], ["N", 0.0065, 0.3378, 0.0143], ["Ga", 0.1671, 0.6669, 0.0542], ["Ga", 0.3351, 0.0007, 0.0529], ["Ga", 0.1672, 0.1674, 0.0541], ["Ga", 0.3343, 0.5005, 0.0528], ["Ga", 0.5009, 0.8345, 0.0531], ["Ga", 0.5012, 0.3344, 0.0537], ["Ga", 0.6673, 0.6671, 0.0535], ["Ga", 0.8335, 0.9993, 0.0532], ["Ga", 0.6661, 0.1667, 0.0541], ["Ga", 0.8335, 0.5006, 0.0529], ["Ga", 0.9998, 0.8334, 0.0538], ["Ga", 0.0013, 0.3343, 0.0541], ["N", 0.0, 0.5, 0.0669], ["N", 0.1667, 0.8333, 0.0669], ["N", 0.0, 0.0, 0.0669], ["N", 0.1667, 0.3333, 0.0669], ["N", 0.3333, 0.6667, 0.0669], ["N", 0.3333, 0.1667, 0.0669], ["N", 0.5, 0.5, 0.0669], ["N", 0.6667, 0.8333, 0.0669], ["N", 0.5, 0.0, 0.0669], ["N", 0.6667, 0.3333, 0.0669], ["N", 0.8333, 0.6667, 0.0669], ["N", 0.8333, 0.1667, 0.0669], ["Ga", 0.0, 0.5, 0.1074], ["Ga", 0.1667, 0.8333, 0.1074], ["Ga", 0.0, 0.0, 0.1074], ["Ga", 0.1667, 0.3333, 0.1074], ["Ga", 0.3333, 0.6667, 0.1074], ["Ga", 0.3333, 0.1667, 0.1074], ["Ga", 0.5, 0.5, 0.1074], ["Ga", 0.6667, 0.8333, 0.1074], ["Ga", 0.5, 0.0, 0.1074], ["Ga", 0.6667, 0.3333, 0.1074], ["Ga", 0.8333, 0.6667, 0.1074], ["Ga", 0.8333, 0.1667, 0.1074], ["N", 0.1667, 0.6667, 0.1206], ["N", 0.3333, 1.0, 0.1206], ["N", 0.1667, 0.1667, 0.1206], ["N", 0.3333, 0.5, 0.1206], ["N", 0.5, 0.8333, 0.1206], ["N", 0.5, 0.3333, 0.1206], ["N", 0.6667, 0.6667, 0.1206], ["N", 0.8333, 1.0, 0.1206], ["N", 0.6667, 0.1667, 0.1206], ["N", 0.8333, 0.5, 0.1206], ["N", 0.0, 0.8333, 0.1206], ["N", 1.0, 0.3333, 0.1206], ["Ga", 0.1667, 0.6667, 0.1611], ["Ga", 0.3333, 1.0, 0.1611], ["Ga", 0.1667, 0.1667, 0.1611], ["Ga", 0.3333, 0.5, 0.1611], ["Ga", 0.5, 0.8333, 0.1611], ["Ga", 0.5, 0.3333, 0.1611], ["Ga", 0.6667, 0.6667, 0.1611], ["Ga", 0.8333, 1.0, 0.1611], ["Ga", 0.6667, 0.1667, 0.1611], ["Ga", 0.8333, 0.5, 0.1611], ["Ga", 0.0, 0.8333, 0.1611], ["Ga", 1.0, 0.3333, 0.1611], ["N", 0.0, 0.5, 0.1743], ["N", 0.1667, 0.8333, 0.1743], ["N", 0.0, 0.0, 0.1743], ["N", 0.1667, 0.3333, 0.1743], ["N", 0.3333, 0.6667, 0.1743], ["N", 0.3333, 0.1667, 0.1743], ["N", 0.5, 0.5, 0.1743], ["N", 0.6667, 0.8333, 0.1743], ["N", 0.5, 0.0, 0.1743], ["N", 0.6667, 0.3333, 0.1743], ["N", 0.8333, 0.6667, 0.1743], ["N", 0.8333, 0.1667, 0.1743], ["Ga", 0.0, 0.5, 0.2148], ["Ga", 0.1667, 0.8333, 0.2148], ["Ga", 0.0, 0.0, 0.2148], ["Ga", 0.1667, 0.3333, 0.2148], ["Ga", 0.3333, 0.6667, 0.2148], ["Ga", 0.3333, 0.1667, 0.2148], ["Ga", 0.5, 0.5, 0.2148], ["Ga", 0.6667, 0.8333, 0.2148], ["Ga", 0.5, 0.0, 0.2148], ["Ga", 0.6667, 0.3333, 0.2148], ["Ga", 0.8333, 0.6667, 0.2148], ["Ga", 0.8333, 0.1667, 0.2148], ["N", 0.1667, 0.6667, 0.2281], ["N", 0.3333, 1.0, 0.2281], ["N", 0.1667, 0.1667, 0.2281], ["N", 0.3333, 0.5, 0.2281], ["N", 0.5, 0.8333, 0.2281], ["N", 0.5, 0.3333, 0.2281], ["N", 0.6667, 0.6667, 0.2281], ["N", 0.8333, 1.0, 0.2281], ["N", 0.6667, 0.1667, 0.2281], ["N", 0.8333, 0.5, 0.2281], ["N", 0.0, 0.8333, 0.2281], ["N", 1.0, 0.3333, 0.2281], ["H", 0.3333, 1.0, 0.2491], ["H", 0.1667, 0.1667, 0.2491], ["H", 0.3333, 0.5, 0.2491], ["H", 0.5, 0.8333, 0.2491], ["H", 0.6667, 0.6667, 0.2491], ["H", 0.6667, 0.1667, 0.2491], ["H", 0.8333, 0.5, 0.2491], ["H", 0.0, 0.8333, 0.2491], ["H", 1.0, 0.3333, 0.2491], ["O", 0.4727, 0.7183, 0.7452], ["Si", 0.6908, 0.1788, 0.9498], ["O", 0.1952, 0.8958, 0.7117], ["O", 0.2783, 0.6375, 0.8802], ["O", 0.5918, 0.4235, 0.8185], ["Si", 0.1836, 0.1775, 0.9502], ["Si", 0.8596, 0.8987, 0.7151], ["O", 0.3458, 0.6481, 0.6191], ["Si", 0.8394, 0.0668, 0.8066], ["O", 0.2352, 0.5666, 0.7171], ["O", 0.5631, 0.5179, 0.9615], ["Si", 0.5604, 0.8034, 0.8136], ["Si", 0.848, 0.685, 0.7534], ["Mg", 0.9967, 0.3209, 0.6395], ["O", 0.956, 0.1355, 0.661], ["O", 0.3129, 0.695, 0.9633], ["O", 0.7518, 0.3151, 0.8], ["Si", 0.301, 0.0443, 0.6964], ["Si", 0.4409, 0.2795, 0.8192], ["Mg", 0.6397, 0.139, 0.6378], ["O", 0.0252, 0.6054, 0.8733], ["Si", 0.7119, 0.7392, 0.6364], ["Si", 0.3286, 0.4944, 0.6276], ["O", 0.6605, 0.2543, 0.7461], ["O", 0.1406, 0.8681, 0.8623], ["O", 0.2158, 0.7127, 0.8344], ["O", 0.1318, 0.7938, 0.9639], ["O", 0.47, 0.5437, 0.7072], ["O", 0.0179, 0.5024, 0.6206], ["O", 0.9428, 0.8407, 0.6969], ["O", 0.6087, 0.6821, 0.6627], ["Si", 0.0997, 0.4109, 0.716], ["O", 0.4549, 0.7646, 0.6929], ["O", 0.2283, 0.1402, 0.7], ["O", 0.3373, 0.3361, 0.8293], ["O", 0.4677, 0.7185, 0.8426], ["O", 0.7935, 0.0884, 0.7763], ["O", 0.4622, 0.4024, 0.9034], ["O", 0.347, 0.9906, 0.7619], ["Si", 0.9789, 0.028, 0.6431], ["Si", 0.3477, 0.7519, 0.8548], ["Si", 0.5918, 0.9189, 0.6947], ["Si", 0.2846, 0.0753, 0.7764], ["O", 0.3238, 0.006, 0.6646], ["O", 0.1919, 0.0254, 0.8039], ["O", 0.8585, 0.8631, 0.6456], ["O", 0.6991, 0.5484, 0.7607], ["Mg", 0.5981, 0.6622, 0.7626], ["O", 0.1125, 0.0158, 0.6518], ["O", 0.4164, 0.9134, 0.8632], ["Mg", 0.1507, 0.1576, 0.8269], ["Si", 0.0816, 0.7169, 0.8475], ["O", 0.6576, 0.5881, 0.8655], ["O", 0.7776, 0.7798, 0.7384], ["Si", 0.1253, 0.5815, 0.8944], ["O", 0.6404, 0.3298, 0.6213], ["O", 0.1556, 0.6889, 0.92], ["O", 0.8206, 0.4895, 0.6601], ["O", 0.6542, 0.7958, 0.9617], ["Si", 0.6782, 0.6745, 0.9496], ["O", 0.993, 0.0737, 0.6114], ["O", 0.9132, 0.8781, 0.8518], ["O", 0.4575, 0.4833, 0.6149], ["Mg", 0.0194, 0.6406, 0.6443], ["O", 0.0413, 0.5154, 0.9628], ["O", 0.9685, 0.3825, 0.7352], ["Mg", 0.4538, 0.8985, 0.7607], ["Mg", 0.8294, 0.2694, 0.7658], ["O", 0.8376, 0.2094, 0.9659], ["O", 0.048, 0.6664, 0.6832], ["O", 0.6705, 0.668, 0.9153], ["O", 0.4734, 0.8528, 0.7966], ["Mg", 0.3214, 0.2115, 0.8881], ["O", 0.8748, 0.2033, 0.8266], ["O", 0.6406, 0.8006, 0.6157], ["Mg", 0.8178, 0.3676, 0.8931], ["O", 0.7448, 0.9306, 0.7003], ["O", 0.1937, 0.1693, 0.9185], ["O", 0.2035, 0.1267, 0.754], ["O", 0.6309, 0.1286, 0.8462], ["O", 0.5735, 0.0008, 0.7217], ["O", 0.7495, 0.2143, 0.9193], ["O", 0.0301, 0.4239, 0.905], ["Mg", 0.5016, 0.5404, 0.8334], ["O", 0.5736, 0.6713, 0.8016], ["O", 0.807, 0.3832, 0.8529], ["Si", 0.0498, 0.9417, 0.8717], ["Mg", 0.7856, 0.7874, 0.8816], ["Si", 0.4941, 0.527, 0.6745], ["Mg", 0.9854, 0.8763, 0.8106], ["Si", 0.6209, 0.516, 0.8965], ["O", 0.9736, 0.8794, 0.902], ["O", 0.937, 0.6559, 0.7292], ["O", 0.649, 0.2971, 0.9619], ["O", 0.7382, 0.6118, 0.624], ["O", 0.835, 0.7072, 0.9603], ["O", 0.1774, 0.3675, 0.6178], ["O", 0.7145, 0.9259, 0.8221], ["Si", 0.4809, 0.0836, 0.8607], ["Si", 0.233, 0.9977, 0.6372], ["O", 0.9747, 0.0605, 0.7227], ["O", 0.3437, 0.4849, 0.6608], ["O", 0.5629, 0.0317, 0.9612], ["O", 0.4183, 0.149, 0.8374], ["O", 0.1565, 0.8398, 0.6218], ["Si", 0.6087, 0.1682, 0.718], ["Mg", 0.8898, 0.4516, 0.696], ["O", 0.978, 0.0566, 0.8072], ["O", 0.9444, 0.7832, 0.7762], ["O", 0.46, 0.1469, 0.8888], ["O", 0.4237, 0.2346, 0.7861], ["Mg", 0.6304, 0.3597, 0.7769], ["Mg", 0.9944, 0.333, 0.9408], ["Si", 0.4026, 0.643, 0.7168], ["O", 0.8174, 0.2019, 0.6192], ["O", 0.3191, 0.124, 0.6164], ["Mg", 0.5219, 0.3383, 0.9389], ["O", 0.0636, 0.0222, 0.9632], ["O", 0.3389, 0.2193, 0.9637], ["O", 0.4594, 0.1429, 0.7072], ["Mg", 0.8801, 0.167, 0.6939], ["O", 0.1503, 0.1052, 0.8656], ["O", 0.0236, 0.3766, 0.6852], ["Mg", 0.0149, 0.8518, 0.9398], ["Si", 0.0378, 0.7678, 0.7051], ["Si", 0.7643, 0.2584, 0.8308], ["O", 0.5607, 0.4319, 0.665], ["Si", 0.686, 0.4584, 0.6429], ["Mg", 0.4928, 0.8332, 0.6364], ["O", 0.1372, 0.2913, 0.9618], ["Mg", 0.7742, 0.5261, 0.8374], ["Si", 0.1661, 0.673, 0.9525], ["O", 0.7174, 0.4591, 0.9084], ["O", 0.7362, 0.2351, 0.6955], ["Si", 0.1481, 0.1588, 0.7263], ["O", 0.1651, 0.3121, 0.7241], ["O", 0.9551, 0.6811, 0.8271], ["O", 0.6027, 0.9832, 0.6648], ["O", 0.4957, 0.984, 0.6163]]}, "definitions": "The barrier for holes is the channel's valence edge less the insulator's, and that for electrons is the insulator's conduction edge less the channel's. By our own rule, the glass's valence edge passes over one filled level for every 20 anions, which in oxides usually puts it 0.2 to 0.7 eV under the highest, and with nitrogen can put it further. Its conduction edge passes over up to as many empty levels that are spread over fewer than ten atoms.", "run_times": ["r²SCAN and HSE06 on the channel's crystal (4 atoms): 11 s on 16 vCPUs (Intel Xeon).", "melt, quench and vibrations of the glass with PET-MAD, 6 runs (117 atoms): 1,470 to 2,475 s each on 4 vCPUs (AMD EPYC, Intel Xeon).", "r²SCAN relaxation of the glass in the DFT code, 6 runs (117 atoms): 83 to 596 s each on 16 vCPUs (AMD EPYC, Intel Xeon).", "levels of the glass in the DFT code, once with HSE06 and twice with dielectric-dependent PBE0, 6 runs (117 atoms): 192 to 571 s each on 16 vCPUs (AMD EPYC, Intel Xeon).", "melt and quench of the insulator on the channel with PET-MAD, 10 runs (307 atoms): 1,361 to 2,527 s each on 16 vCPUs (AMD EPYC, Intel Xeon).", "r²SCAN relaxation of the stack in the DFT code, 10 runs (397 atoms): 345 to 885 s each on 16 vCPUs (AMD EPYC, Intel Xeon)."]}